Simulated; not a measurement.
{"formula": "Sr2CaPd6PtB2", "space_group": "R-3m", "property": "orbital make-up of the electronic states", "method": {"name": "r²SCAN, with Löwdin's projections of the states", "program": "our DFT code", "known_error": "In our tests on 61 crystals, our DFT code and VASP agreed within 0.05 eV on a centre and 1 point on a share nine times in ten, but another choice of orbitals often changes a share by 10 to 60% of itself, and typically moves a centre by 0.1 eV, or by 0.3 for an early metal's d and 0.7 for a metal's p."}, "notes": ["Our DFT code projects the states on free atoms' orbitals, made orthogonal by Löwdin's method, and our own script averages over energy, so counts and shares are approximate.", "A shell's centre is the mean energy of the middle 80% of its filled states, over all its element's atoms, and its marks are the means around their 10% and 90% points. Its count includes its share of the bonds, so a formally empty shell has one too.", "Energies are from the Fermi level, and states are counted down to −12 eV, or −17 for B 2p. A shell may have gaps between its marks, so its centre is a mean and needn't be a level. Weight in a distant band can pull a mark far out, and the centre too.", "Densities of states are of both spins, and are converged to about 5%, except beside narrow peaks and in dips. Those at the Fermi level are averaged over about 0.1 eV, so beside a steep edge they take in its tail.", "The rest of the states lies in shells that aren't named, such as most elements' outer s, or in no orbital, as between the atoms. Most metals' empty p shells aren't projected on, so their neighbours' counts and shares take in part of that weight.", "The empty d shells of Sr and Ca are projected on for the shares, and not for the counts.", "The d shells of Sr and Ca are wide enough to take in part of the neighbours' states, so their weight at the Fermi level can be too high.", "These states are calculated without spin–orbit coupling, which would split Pt 5d."], "values": {"filled_shells": {"Pd 4d": {"electrons_per_atom": 9.3, "centre_eV": -3.57, "lower_mark_eV": -5.6, "upper_mark_eV": -1.9}, "Pt 5d": {"electrons_per_atom": 9.3, "centre_eV": -2.67, "lower_mark_eV": -4.0, "upper_mark_eV": -1.4}, "B 2p": {"electrons_per_atom": 2.5, "centre_eV": -4.57, "lower_mark_eV": -6.3, "upper_mark_eV": -0.8}}, "states_at_the_fermi_level_per_eV_per_atom": 0.17, "mean_states_per_eV_per_atom_in_ranges_from_the_fermi_level": {"−1.5 to 0 eV": 0.38, "−0.3 to 0 eV": 0.16, "0 to 0.3 eV": 0.28, "0 to 1.5 eV": 0.38}, "shares_at_the_fermi_level_percent": {"Pd 4d": 24, "B 2p": 24, "Sr 4d": 18, "Pt 5d": 6, "Ca 3d": 4, "the rest": 23}, "states_at_the_fermi_level_per_eV_per_atom_of_its_element": {"Sr 4d": 0.18, "Ca 3d": 0.075, "Pd 4d": 0.082, "Pt 5d": 0.12, "B 2p": 0.24}}, "structure": {"cell": {"a": 5.548, "c": 23.204}, "sites": [["Sr", "6c", 0, 0, 0.1437], ["Ca", "3a", 0, 0, 0], ["Pd", "18h", 0.1647, 0.8353, 0.3959], ["Pt", "3b", 0, 0, 0.5], ["B", "6c", 0, 0, 0.3309]], "relaxed_in": "r²SCAN", "starting_structure": "a calculated one from the Open Quantum Materials Database"}, "ground_state": {"method": "r²SCAN", "program": "our DFT code", "energy_above_hull_meV_per_atom": 19, "magnetic_order": "none"}, "notes_on_the_results": {"notes": ["Within 1.5 eV of the Fermi level the density of states, per eV and atom and averaged over about 0.1 eV, is highest (0.70) at the lower end of that range. Within 1.5 eV of the Fermi level it is lowest (0.14) at −0.10 eV."]}, "run_times": {"this_property": ["Our DFT code, r²SCAN single point with density of states, 2 runs (12 atoms, 8×8×8 k-mesh, 14×14×14 k-mesh for the density of states): 35 to 36 s each on 16 vCPUs (AMD EPYC).", "Of these, the runs added for the analysis of the shells (methods run: r²SCAN) used 9.3 vCPU-minutes.", "Of these, the runs added for the analysis of the Fermi level (methods run: r²SCAN) used 9.6 vCPU-minutes.", "A calculation may also rest on runs that weren't added for it."]}}